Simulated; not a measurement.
{"formula": "GaSb", "space_group": "F-43m", "property": "relaxed structure and ground state", "method": {"name": "AM05", "program": "VASP 6.6.1", "in_general": "The crystal is relaxed with density functional theory in VASP, a plane-wave PAW code, using AM05, a GGA functional, with spin. DFT starts from a learned potential's guess (PET-MAD or PET-OMat) where that lies near the starting structure, and from the starting structure too where the guess goes far. A few collinear magnetic orders are tried wherever a moment survives, and the relaxation keeps the starting symmetry unless such an order lowers it. All this is at 0 K, for perfectly ordered crystals, without zero-point energy, spin–orbit coupling, a Hubbard U or long-range dispersion forces. VASP gives the energies, forces and stresses, and our own optimiser moves the atoms and the cell, with the stress corrected for the finite cutoff."}, "structure": {"cell": {"a": 6.126}, "sites": [["Ga", "4a", 0, 0, 0], ["Sb", "4c", 0.25, 0.25, 0.25]], "relaxed_in": "AM05", "starting_structure": "a calculated one from the Materials Project", "before_relaxation": {"space_group": "F-43m", "cell": {"a": 6.137}, "sites": [["Ga", "4a", 0, 0, 0], ["Sb", "4c", 0.25, 0.25, 0.25]]}}, "values": {"volume_Å3_per_atom": 28.74, "density_g_per_cm3": 5.53, "formation_energy_eV_per_atom": -0.136, "band_gap_eV": 0.0, "magnetic_order": "none"}, "notes_on_the_results": {"notes": ["Relaxed GaSb: space group F-43m, 2 atoms in the primitive cell, 28.74 Å³ per atom, 5.53 g/cm³", "Neighbours: Ga has 4 Sb at 2.65 Å [tetrahedron]. Sb has 4 Ga at 2.65 Å [tetrahedron].", "Formation energy: −0.136 eV per atom, from α-Ga (space group Cmce) and rhombohedral Sb (space group R-3m).", "Magnetism: no moments survive from a start with parallel spins.", "Band gap (AM05): none, or under 0.05 eV, as the valence and conduction bands touch or nearly do. The density of states at the Fermi level, averaged over about 0.1 eV, is under 0.02 per eV per atom."]}, "run_times": {"this_calculation": ["VASP, AM05 single point (2 atoms, 5×5×5 k-mesh, spin-polarised, light settings): 11 s on 16 vCPUs (AMD EPYC).", "The learned potential PET-OMat, finite-difference Hessian to precondition DFT's relaxation, 2 runs (2 atoms): 10 s each on 4 vCPUs.", "VASP, AM05 relaxation, 2 runs (2 atoms, 3 steps): 31 s (9×9×9 k-mesh) and 35 s (12×12×12 k-mesh) on 16 vCPUs (AMD EPYC).", "VASP, AM05 single point with band energies (2 atoms, 9×9×9 k-mesh, bands at 320 k-points): 37 s on 16 vCPUs (AMD EPYC).", "Together these used 32 vCPU-minutes."]}}